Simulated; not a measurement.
{"formula": "Ca2Mg17", "space_group": "R-3m", "property": "electric field gradients and quadrupole couplings", "method": {"name": "r²SCAN", "program": "dft", "known_error": "In our tests on 74 crystals, 83 quadrupole couplings of various elements lay typically 10% from the measured ones, and within 25% four times in five, though small ones can be far off."}, "caution": "Some of these results are doubtful; see the notes after them.", "values": {"sites": null}, "structure": {"cell": {"a": 10.372, "c": 15.271}, "sites": [["Ca", "6c", 0, 0, 0.3356], ["Mg", "6c", 0, 0, 0.0995], ["Mg", "9d", 0.5, 0, 0.5], ["Mg", "18f", 0.3007, 0, 0], ["Mg", "18h", 0.1644, 0.8356, 0.4861]], "relaxed_in": "r²SCAN", "starting_structure": "a calculated one from the Alexandria database"}, "ground_state": {"method": "r²SCAN", "program": "dft", "energy_above_hull_meV_per_atom": 14, "magnetic_order": "none"}, "notes_on_the_results": {"notes": ["The gradients are for atoms at rest. Vzz is the tensor's principal value of largest size, in 10²¹ V/m², and η its asymmetry. C_Q is the size of eQVzz/h, for ²⁵Mg, which has spin 5/2 and Q = +199 mb (Stone, IAEA, INDC(NDS)-0833, 2021). A site's number counts its element's sites in the structure's order. None is given as a value, since a gradient at Mg didn't settle.", "The gradient at Mg1 didn't settle, since its Vzz of about +0.12 changes by 0.07 on a coarser mesh of k-points.", "At Mg2, Vzz = +0.31 at right angles to c and η = 0.08, so ²⁵Mg has C_Q = 1.51 MHz and its highest NQR line at 0.451 MHz. A coarser mesh of k-points changes it by 8%.", "At Mg3, Vzz = +0.63 at right angles to c and η = 0.72, so ²⁵Mg has C_Q = 3.02 MHz and its highest NQR line at 0.836 MHz.", "At Mg4, Vzz = −0.73 at right angles to c and η = 0.43, so ²⁵Mg has C_Q = 3.50 MHz and its highest NQR line at 1.01 MHz.", "Vzz at other sites: Ca +0.32.", "At another element's site that isn't called unsure, a coarser mesh of k-points may change the gradient by up to a quarter, or by 0.04 × 10²¹ V/m² where it is small."]}, "run_times": {"this_property": ["r²SCAN single point with electric field gradients, 2 runs (19 atoms): 9 s (200 k-points) and 14 s (500 k-points) on 16 vCPUs (AMD EPYC)."]}}